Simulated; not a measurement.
{"formula": "C19H11N3", "space_group": "P-1", "property": "spin–orbit splittings at the band edges", "method": {"name": "r²SCAN with spin–orbit coupling", "program": "dft", "known_error": "In our tests on 11 semiconductors with no atom heavier than tellurium, r²SCAN's split-off energies were typically 5% under the measured ones (in Carrier and Wei, arXiv:cond-mat/0403409), while its gaps are usually too narrow, and its spin splittings have had only one test against measurement (Sakano et al., arXiv:1205.3005)."}, "notes": ["The bands, and so the gap, were made self-consistent with spin–orbit coupling, with no atom moved.", "The crystal has an inversion, which with time reversal keeps every level twofold, so no band's spins are split.", "Coordinates of k are in the reciprocal axes of the conventional cell."], "caution": "The crystal's structure or ground state is in some doubt; see the notes after the results.", "values": {"r²SCAN_gap_without_the_coupling_eV": 1.89, "r²SCAN_gap_with_the_coupling_eV": 1.89, "valence_top_at": "near k = (−0.04, 0.19, 0.19)", "conduction_bottom_at": "zone-boundary point k = (0.5, 0.5, 0.5)", "valence_spin_splitting_meV": 0, "valence_spin_splitting_coefficient_α_eV_Å": 0, "conduction_spin_splitting_meV": 0, "conduction_spin_splitting_coefficient_α_eV_Å": 0}, "structure": {"cell": {"a": 8.77, "b": 9.075, "c": 9.794, "alpha": 83.86, "beta": 62.28, "gamma": 78.16}, "sites": [["C", "2i", 0.0274, 0.2156, 0.4495], ["C", "2i", 0.0238, 0.7764, 0.887], ["C", "2i", 0.058, 0.1382, 0.3256], ["C", "2i", 0.0904, 0.8016, 0.7205], ["C", "2i", 0.1207, 0.6659, 0.5072], ["C", "2i", 0.1599, 0.5092, 0.7083], ["C", "2i", 0.1889, 0.92, 0.1484], ["C", "2i", 0.1928, 0.6549, 0.6218], ["C", "2i", 0.1995, 0.0168, 0.2453], ["C", "2i", 0.1943, 0.574, 0.3835], ["C", "2i", 0.2074, 0.912, 0.676], ["C", "2i", 0.244, 0.3774, 0.6354], ["C", "2i", 0.3234, 0.8022, 0.0753], ["C", "2i", 0.3287, 0.446, 0.3589], ["C", "2i", 0.353, 0.993, 0.2634], ["C", "2i", 0.3514, 0.3576, 0.4726], ["C", "2i", 0.3904, 0.345, 0.9743], ["C", "2i", 0.4739, 0.7792, 0.0963], ["C", "2i", 0.4886, 0.8764, 0.19], ["H", "2i", 0.0676, 0.5089, 0.8299], ["H", "2i", 0.106, 0.1908, 0.5104], ["H", "2i", 0.0729, 0.9323, 0.1323], ["H", "2i", 0.1457, 0.5964, 0.2982], ["H", "2i", 0.2246, 0.2757, 0.7056], ["H", "2i", 0.3097, 0.7247, 0.0065], ["H", "2i", 0.3335, 0.6565, 0.563], ["H", "2i", 0.3668, 0.0677, 0.3346], ["H", "2i", 0.404, 0.4053, 0.2415], ["H", "2i", 0.3938, 0.1395, 0.796], ["H", "2i", 0.4423, 0.2514, 0.4383], ["N", "2i", 0.03, 0.2387, 0.9813], ["N", "2i", 0.3003, 0.9982, 0.6383], ["N", "2i", 0.2815, 0.4477, 0.0311]], "relaxed_in": "r²SCAN+rVV10", "starting_structure": "a measured one from the Crystallography Open Database"}, "ground_state": {"method": "r²SCAN+rVV10", "program": "dft", "energy_above_hull_meV_per_atom": 328, "magnetic_order": "none"}, "notes_on_the_results": {"notes": ["Without the coupling, neither edge is a threefold level that lies clear of the other bands, so no split-off energy is given.", "The remaining notes are on the crystal's structure and ground state.", "Its volume ends 7% smaller than in the measured structure from which it began. The calculation leaves out thermal and zero-point expansion.", "In our tests on crystals of molecules, so narrow a gap in r²SCAN+rVV10 was typically 25 to 40% narrower than HSE06's, which may itself be too narrow."]}, "run_times": {"this_property": ["r²SCAN single point, 2 runs (66 atoms): 10 s (18 k-points) and 26 s (64 k-points) on 16 vCPUs (Intel Xeon).", "r²SCAN single point with band energies, 3 runs (66 atoms, 18 k-points): from 22 s (bands at 15 k-points) to 63 s (bands at 96 k-points) on 16 vCPUs (Intel Xeon), summing to 2.0 min.", "r²SCAN+SOC single point with band energies (66 atoms, 18 k-points, with a search for the band edges over many further k-points): 31 s on 16 vCPUs (Intel Xeon).", "Together these used 49 vCPU-minutes."]}}